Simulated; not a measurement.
{"formula": "C4H5N5O4", "space_group": "Pc", "property": "relaxed structure and formation energy", "method": {"name": "r²SCAN+rVV10", "program": "dft", "known_error": "On molecular and organic crystals with hydrogen in our tests, none with a Hubbard U, it put 14 formation energies 0.1 eV per atom below their measured enthalpies, and made volumes 5% too small, on average. Its competing phases and elements may have used any of our builds. Put on one zero, their energies agreed within 0.13 meV per atom in nine of ten, but about one magnetic run in fifty ended in another state."}, "notes": ["The hull is built from a list of measured and predicted phases of these elements, in the same method. Most of those were relaxed by a learned potential and then loosely by DFT, which in a few left the potential's cell as it was.", "The formation energy leaves out zero-point energy, which matters with so much hydrogen, and in our tests those of compounds rich in N–H bonds lay 0.06 to 0.19 eV per atom below their measured enthalpies.", "The cohesive energy is relative to free atoms, and not to free molecules.", "An organic compound can lie far above the hull and still keep, since its bonds change only over high barriers.", "The groups are judged by their atoms' distances, and leave out bonds to metals.", "A label such as C1 counts that element's sites, in the structure's order.", "The formation energy is relative to graphite, H₂ molecules, O₂ molecules and N₂ molecules.", "Our list of phases has no other structure of this formula, so none was compared."], "caution": "Some of these results are doubtful; see the notes after them.", "values": {"formation_energy_eV_per_atom": -0.104, "energy_above_hull_meV_per_atom": 564, "cohesive_energy_eV_per_atom": 4.43, "band_gap_eV": 1.75, "gap_is_direct": false, "least_direct_gap_eV": 1.76, "density_g_per_cm3": 1.84, "volume_Å3_per_atom": 9.36, "magnetic_order": "none", "covalent_groups_of_non_metals_per_formula_unit": {"C4H5N5O4": 1}, "dimensions_of_bonding": 0, "is_polar": true, "nearest_neighbours_Å": {"H–N": 1.01, "C–H": 1.09, "O–N": 1.23, "N–N": 1.3, "C–N": 1.32}, "neighbours": {"C1 and C4": "2 N at 1.33 to 1.41 Å and 1 C at 1.42 to 1.43 Å", "C2": "1 N at 1.32 Å and 2 C at 1.42 and 1.43 Å", "C3": "3 H at 1.09 Å and 1 N at 1.46 Å", "H1, H3 and H4": "1 C at 1.09 Å", "H2": "1 N at 1.01 Å, facing 1 O at 2.05 Å (N–H···O 127°)", "H5": "1 N at 1.03 Å, facing 1 O at 1.78 Å (N–H···O 178°)", "O1, O2, O3 and O4": "1 N at 1.23 to 1.25 Å", "N1 and N5": "2 O at 1.23 to 1.25 Å (124° apart) and 1 C at 1.38 to 1.41 Å", "N2": "1 H at 1.01 Å and 2 C at 1.32 and 1.46 Å (C–N–C 127°)", "N3": "1 N at 1.30 Å and 1 C at 1.33 Å (N–N–C 106°)", "N4": "1 H at 1.03 Å, 1 N at 1.30 Å and 1 C at 1.37 Å (N–N–C 113°)"}, "lowest_mixture_of_other_formulas": [{"formula": "C3H3O3N3", "space_group": "C2/c", "share_of_atoms": 0.556, "formation_energy_eV_per_atom": -0.711, "structure_is_from": "the Materials Project"}, {"formula": "NH4HCO3", "space_group": "Pccn", "share_of_atoms": 0.278, "formation_energy_eV_per_atom": -0.965, "structure_is_from": "the Materials Project"}, {"formula": "N2", "space_group": "P4_2/mnm", "share_of_atoms": 0.111, "formation_energy_eV_per_atom": -0.047, "structure_is_from": "the Materials Project"}, {"formula": "C", "share_of_atoms": 0.056}], "energy_above_that_mixture_meV_per_atom": 564}, "measured": ["Measured at 170 K: a = 4.097 Å, b = 12.015 Å, c = 7.335 Å and β = 100.21° (Ding et al., RSC Advances, 2022; COD 7245897). The relaxed volume is 5.2% smaller. In the measured cell, the relaxed fractional coordinates put every atom within 0.28 Å of its measured place.", "Measured: volume 9.87 Å³/atom (170 K, diffraction)."], "structure": {"cell": {"a": 4.116, "b": 11.707, "c": 7.073, "beta": 98.53}, "sites": [["C", "2a", 0, 0.1459, 0], ["C", "2a", 0.1065, 0.261, 0.0238], ["C", "2a", 0.4615, 0.2713, 0.3412], ["C", "2a", 0.8945, 0.315, 0.8706], ["H", "2a", 0.2765, 0.224, 0.4043], ["H", "2a", 0.3554, 0.3966, 0.1278], ["H", "2a", 0.532, 0.3463, 0.4277], ["H", "2a", 0.674, 0.216, 0.3399], ["H", "2a", 0.6192, 0.0724, 0.7934], ["O", "2a", -0.0104, 0.046, 0.5217], ["O", "2a", 0.1058, 0.4926, 0.9101], ["O", "2a", 0.3979, 0.0478, 0.1866], ["O", "2a", 0.6714, 0.4668, 0.6972], ["N", "2a", 0.1333, 0.044, 0.0743], ["N", "2a", 0.3287, 0.3118, 0.1507], ["N", "2a", 0.6815, 0.243, 0.7729], ["N", "2a", 0.7444, 0.1433, 0.8519], ["N", "2a", 0.8885, 0.4317, 0.8221]], "relaxed_in": "r²SCAN+rVV10", "before_relaxation": {"source": "a measured one from the Crystallography Open Database", "space_group": "Pc", "cell": {"a": 4.097, "b": 12.015, "c": 7.335, "beta": 100.21}, "sites": [["C", "2a", 0, 0.1482, 0], ["C", "2a", 0.0856, 0.2606, 0.0295], ["C", "2a", 0.4318, 0.2736, 0.3444], ["C", "2a", 0.8653, 0.3095, 0.8802], ["H", "2a", 0.263, 0.228, 0.3882], ["H", "2a", 0.3763, 0.3783, 0.1268], ["H", "2a", 0.4875, 0.3374, 0.4275], ["H", "2a", 0.6311, 0.2288, 0.343], ["H", "2a", 0.6501, 0.078, 0.8094], ["O", "2a", 0.0022, 0.0399, 0.5216], ["O", "2a", 0.0375, 0.4895, 0.9273], ["O", "2a", 0.4084, 0.0532, 0.1886], ["O", "2a", 0.6027, 0.457, 0.7161], ["N", "2a", 0.1426, 0.0488, 0.0757], ["N", "2a", 0.3035, 0.3134, 0.1579], ["N", "2a", 0.6633, 0.2386, 0.7758], ["N", "2a", 0.7461, 0.1409, 0.8505], ["N", "2a", 0.8311, 0.4263, 0.8362]]}}, "notes_on_the_results": {"notes": ["DFT reaches this structure both by itself and after a learned potential has taken the relaxation's first steps. No distortion of lower symmetry was looked for, except any that an order of spins or orbitals brings, so the crystal may be unstable against one.", "Its volume ends 5% smaller than in the measured structure from which it began. The calculation leaves out thermal and zero-point expansion.", "The strongest bonds, judged by their lengths, form separate C₄H₅O₄N₅ groups, and the shortest contact between those is H–O at 1.78 Å. Between atoms other than H it is O–N at 2.81 Å.", "The relaxed crystal is itself among the listed phases, and the Materials Project or the COD lists a sample in its space group.", "No moments survive from a start with parallel spins.", "The band gap is indirect, from the zone-boundary point k = (0.5, 0, 0) to a point near k = (0.32, 0, 0.34). The least direct gap lies at the zone-boundary point k = (0.5, 0, 0). Here k is in the reciprocal axes of the conventional cell.", "In our tests on crystals of molecules, so narrow a gap in r²SCAN+rVV10 was typically 25 to 40% narrower than HSE06's, which may itself be too narrow."]}, "run_times": {"relaxation_and_ground_state": ["The learned potential PET-MAD, first guess at the structure, which DFT may not use (36 atoms): 26 s on 4 vCPUs (AMD EPYC).", "r²SCAN+rVV10 single point, 2 runs (36 atoms, spin-polarised): 11 s (24 k-points) and 15 s (36 k-points) on 16 vCPUs (AMD EPYC).", "r²SCAN+rVV10 relaxation, 5 runs (36 atoms): from 13 s (36 k-points, 2 steps) to 27 s (24 k-points, 15 steps) on 16 vCPUs (AMD EPYC), summing to 97 s.", "r²SCAN+rVV10 single point with band energies, 2 runs (36 atoms, 36 k-points): 13 s (bands at 16 k-points) and 20 s (bands at 84 k-points) on 16 vCPUs (AMD EPYC).", "Together these used 43 vCPU-minutes."]}}